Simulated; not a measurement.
{"reaction": "PbEt4 → PbEt3 + Et", "what": "Loss of Et from tetraethyllead as a radical, in the gas", "ligands": {"Et": "ethyl"}, "about": "Each species is calculated as one uncharged molecule in vacuum, in its lowest form found, whatever its form in a real solid, liquid or vapour. Molecules are chosen to fill series, and some have never been made.", "series": ["Loss of Et from MEt4 as a radical, in the gas", "Loss of X from PbX4 as a radical, in the gas", "Loss of Et from PbEtₙ as a radical, in the gas"], "method": {"program": "Our DFT code, in Gaussian basis sets, with all electrons and scalar relativity (X2C).", "structures": "Shapes, conformers and spins were searched with the learned potential OrbMol-v2. The lowest few of each spin were then relaxed in PBE0-D3(BJ), which also gave the harmonic vibrations. That used x2c-TZVPPall on C and H, and the energies' basis on other atoms.", "energies": "Single points on those structures, each with a search for lower electronic states, in x2c-TZVPPall (quadruple zeta from K on) with added diffuse functions, and with no counterpoise correction. Open shells are unrestricted, and so is a singlet where that lowers it. Each species has the spin that is lowest in ωB97M-V, which is the main method. ωB97M(2) is a double hybrid.", "CCSD(T)": "On restricted Hartree–Fock orbitals, in x2c-TZVPPall, plus MP2's change on going to x2c-QZVPPall with added diffuse functions. Hf to Hg instead have cc-pwCVTZ-PP and cc-pwCVQZ-PP, with core potentials. The valence is correlated, with any shells just under it, and the rest is frozen. It isn't extrapolated to a complete basis.", "ωB97M-V in PySCF": "A repeat in a second code, PySCF, on the same structures, in def2-TZVPPD, which has core potentials beyond Kr and otherwise no relativity.", "thermal_terms": "An ideal gas at 1 bar, of rigid rotors with PBE0-D3(BJ)'s unscaled harmonic vibrations. The entropy of modes under about 100 cm⁻¹ is damped by Grimme's formula. Only one conformer counts, so entropies and free energies of floppy molecules are rough. All the methods share these terms, and the spin–orbit shift.", "charges_and_bond_orders": "Intrinsic charges and spin populations come from our DFT code's own form of intrinsic atomic orbitals, and bond orders are Wiberg–Mayer indices in similar orbitals.", "spin_orbit_coupling": "Its shift is that of self-consistent two-component PBE0, in a triple-zeta basis with spin–orbit core potentials on heavy atoms. A light degenerate radical has its first-order lowering instead, and a free F, Cl or Br atom has its hydride's shift plus that lowering (an atom's from our DFT code's built-in PBE atom)."}, "check_against_measurements": "On 36 measured main-group bond enthalpies (nearly all to H, halogens or alkyls, and none of them to Ga or In), ωB97M-V is off by a mean of 10 kJ/mol (3.1%), and passes the marks that were set beforehand. Its changes between like molecules are 18% off, and 40 of the 40 clear ones have the right sign. The other methods' mean errors are PBE0-D3(BJ) 4.7% on 39, r²SCAN-D4 5.4% on 39, ωB97M(2) 3.3%, CCSD(T) 3.3% on 38. Cases that the two ωB97M functionals were probably fitted to don't count for those.", "check_of_the_search": "Of 139 random reactions that were searched again, with 2.5 times the effort and other random starts, 0 of 263 species and 2 of 32 saddles came out over 4 kJ/mol lower. The largest fall in a barrier was 41 kJ/mol (13%). The reaction enthalpies moved by a mean of 0.1 kJ/mol (0.04%). That leaves out 1 whose repeat hadn't ended.", "products_less_reactants": {"enthalpy_at_298_K_kJ_per_mol": {"ωB97M-V": 217.3, "PBE0-D3(BJ)": 204.7, "r²SCAN-D4": 181.3, "ωB97M(2)": 223.9, "CCSD(T)": 220.1, "ωB97M-V in PySCF": 216.2}, "agreement": "The 6 values agree on its sign. They span 43 kJ/mol, or 20% of ωB97M-V's.", "its_parts_kJ_per_mol": {"ωB97M-V electronic energy": 234.9, "spin–orbit shift": -2.8, "PBE0-D3(BJ) zero-point energy": -17.5, "heating to 298 K": 2.7}, "PBE0-D3(BJ)_entropy_at_298_K_J_per_mol_K": 179, "ωB97M-V_Gibbs_energy_at_1_bar_kJ_per_mol": {"298 K": 164, "500 K": 126, "700 K": 87}, "D3(BJ)_dispersion's_part_of_PBE0's_value_kJ_per_mol": 12.7}, "the_broken_bond_in_PBE0-D3(BJ)": {"ligand": "Et", "distances_Å": {"Pb–C": 2.246}, "bond_order": 0.84, "relaxed_force_constant_N_per_m": 169, "ligand's_intrinsic_charge_e": -0.24, "ligand's_Bader_charge_e": -0.29, "electronic_energy_to_part_the_unrelaxed_fragments_kJ_per_mol": 260, "their_relaxation_afterwards_kJ_per_mol": {"the rest": -9, "the ligand": -29}}, "ceilings_on_the_rate": {"method": "A rough ceiling, as no path was searched: the equilibrium constant, times the rate at which the two products would rejoin if every collision of hard spheres 5 Å across did so, and at most kT/h. A barrier to rejoining, a change of spin or the need to line up makes the real rate lower, perhaps by powers of ten. It's the forward rate alone, in the high-pressure limit, so a small molecule at a reactor's pressure can be far slower, and a surface far faster. The rates aren't checked against measurements, and an error of 10 kJ/mol changes one 8-fold at 300 °C. The methods share their entropies, whose error can be tenfold too, and isn't in the spread.", "200 °C": {"log10_of_the_rate_per_s": {"ωB97M-V": -4.6, "PBE0-D3(BJ)": -3.2, "r²SCAN-D4": -0.6, "ωB97M(2)": -5.3, "CCSD(T)": -4.9}, "spread_across_methods_in_powers_of_ten": 4.7, "in_ωB97M-V": {"set_by": "the products' parting", "ΔH_kJ_per_mol": 217, "log10_of_the_prefactor_of_exp(−ΔH/RT)_per_s": 19.4}}, "300 °C": {"log10_of_the_rate_per_s": {"ωB97M-V": -0.3, "PBE0-D3(BJ)": 0.8, "r²SCAN-D4": 2.9, "ωB97M(2)": -0.9, "CCSD(T)": -0.6}, "spread_across_methods_in_powers_of_ten": 3.9, "in_ωB97M-V": {"set_by": "the products' parting", "ΔH_kJ_per_mol": 216, "log10_of_the_prefactor_of_exp(−ΔH/RT)_per_s": 19.4}}, "400 °C": {"log10_of_the_rate_per_s": {"ωB97M-V": 2.6, "PBE0-D3(BJ)": 3.6, "r²SCAN-D4": 5.4, "ωB97M(2)": 2.1, "CCSD(T)": 2.4}, "spread_across_methods_in_powers_of_ten": 3.3, "in_ωB97M-V": {"set_by": "the products' parting", "ΔH_kJ_per_mol": 215, "log10_of_the_prefactor_of_exp(−ΔH/RT)_per_s": 19.3}}}, "species": [{"species": "PbEt4", "name": "tetraethyllead", "formula": "C8H20Pb", "spin": "singlet", "starts_relaxed": {"by the learned potential": 36, "by DFT, until clearly higher": 3}, "in_PBE0-D3(BJ)": {"bonds_to_the_centre": [{"ligand": "Et", "count": 4, "distances_Å": {"Pb–C": 2.242}, "bond_order": 0.84, "relaxed_force_constant_N_per_m": 171, "ligand's_intrinsic_charge_e": -0.24}], "angles_degrees": {"C–Pb–C": [107, 108, 109, 110, 111, 112]}, "centre's_charge_e": {"intrinsic": 0.94, "Bader": 1.14}, "dipole_moment_D": 0.17, "highest_filled_level_eV": -6.67, "orbital_gap_eV": 6.33, "zero_point_energy_kJ_per_mol": 679.0, "entropy_at_298_K_J_per_mol_K": 545, "strongest_harmonic_infrared_bands_[cm⁻¹,km/mol]": [[467, 58], [1189, 48], [3026, 220], [3089, 151], [3127, 103]], "atoms_Å": "Pb 0.000 0.000 0.000; C -2.039 2.316 -0.579; C -2.052 0.809 -0.401; H -1.676 2.825 0.318; H -1.392 2.620 -1.405; H -3.039 2.710 -0.790; H -2.424 0.303 -1.293; H -2.687 0.508 0.434; C 1.605 2.156 1.655; C 0.803 0.891 1.896; H 1.994 2.574 2.589; H 2.461 1.973 1.002; H 1.002 2.934 1.180; H -0.059 1.079 2.539; H 1.407 0.121 2.379; C 0.697 0.205 -3.058; C 1.296 0.622 -1.726; H -0.291 0.646 -3.212; H 1.322 0.512 -3.902; H 0.577 -0.880 -3.125; H 2.280 0.176 -1.572; H 1.417 1.705 -1.664; C 1.428 -2.794 0.080; C 0.016 -2.239 0.110; H 1.436 -3.888 0.126; H 1.955 -2.507 -0.834; H 2.024 -2.433 0.922; H -0.507 -2.521 1.025; H -0.576 -2.602 -0.731"}}, {"species": "PbEt3", "name": "triethyllead", "formula": "C6H15Pb", "spin": "doublet", "⟨S²⟩_in_ωB97M-V": 0.754, "starts_relaxed": {"by the learned potential": 32, "by DFT, until clearly higher": 3}, "in_PBE0-D3(BJ)": {"bonds_to_the_centre": [{"ligand": "Et", "count": 3, "distances_Å": {"Pb–C": 2.282}, "bond_order": 0.86, "relaxed_force_constant_N_per_m": 141, "ligand's_intrinsic_charge_e": -0.21}], "angles_degrees": {"C–Pb–C": [104, 107]}, "centre's_charge_e": {"intrinsic": 0.65, "Bader": 0.82}, "centre's_intrinsic_spin_population": 0.65, "dipole_moment_D": 0.28, "highest_filled_level_eV": -5.17, "orbital_gap_eV": 2.45, "zero_point_energy_kJ_per_mol": 505.7, "entropy_at_298_K_J_per_mol_K": 469, "strongest_harmonic_infrared_bands_[cm⁻¹,km/mol]": [[655, 42], [1141, 141], [3021, 160], [3086, 84], [3131, 60]], "atoms_Å": "Pb 0.000 0.000 0.000; C -2.772 -1.156 1.078; C -1.480 -1.670 0.479; H -3.487 -1.967 1.255; H -2.603 -0.661 2.037; H -3.264 -0.432 0.424; H -1.639 -2.164 -0.484; H -0.970 -2.374 1.136; C -1.905 0.911 -2.317; C -1.255 1.553 -1.106; H -2.558 0.080 -2.038; H -2.521 1.628 -2.873; H -1.164 0.518 -3.017; H -0.590 2.372 -1.380; H -1.990 1.935 -0.397; C 2.120 0.313 -2.361; C 1.429 -0.793 -1.592; H 1.403 0.987 -2.836; H 2.752 0.922 -1.711; H 2.761 -0.085 -3.155; H 2.138 -1.455 -1.094; H 0.792 -1.407 -2.235"}}, {"species": "Et", "name": "ethyl radical", "formula": "C2H5", "smiles": "[CH2]C", "spin": "doublet", "⟨S²⟩_in_ωB97M-V": 0.753}], "run_times": ["search over shapes, conformers and spins, with the learned potential OrbMol-v2, 3 runs (7 to 29 atoms): 14 to 307 s each on 4 vCPUs (AMD EPYC, Intel Xeon).", "PBE0-D3(BJ) relaxations and vibrations, in our DFT code (29 atoms): 413 s on 16 vCPUs (AMD EPYC).", "single points in four functionals, with PBE0's charges and bond orders, in our DFT code (29 atoms): 164 s on 16 vCPUs (AMD EPYC).", "PBE0-D3(BJ) relaxations and vibrations, in our DFT code (22 atoms): 751 s on 8 vCPUs (AMD EPYC).", "single points in four functionals, with PBE0's charges and bond orders, in our DFT code (22 atoms): 126 s on 8 vCPUs (AMD EPYC).", "PBE0-D3(BJ) relaxations and vibrations, in our DFT code (7 atoms): 20 s on 4 vCPUs (AMD EPYC).", "single points in four functionals, with PBE0's charges and bond orders, in our DFT code (7 atoms): 19 s on 4 vCPUs (AMD EPYC).", "PBE0 single points without and with spin–orbit coupling, in our DFT code, 2 runs (22 to 29 atoms): 23 to 70 s each on 8 vCPUs (AMD EPYC).", "CCSD(T) in a triple-zeta basis, and MP2 in a quadruple-zeta one, in our DFT code, 2 runs (22 to 29 atoms): 31 to 46 s each on one H200.", "PBE0 single points without and with spin–orbit coupling, in our DFT code (7 atoms): 6 s on 4 vCPUs (AMD EPYC).", "CCSD(T) in a triple-zeta basis, and MP2 in a quadruple-zeta one, in our DFT code (7 atoms): 9 s on 4 vCPUs (AMD EPYC).", "PBE0-D3(BJ) single points of the two unrelaxed fragments, in our DFT code (22 atoms): 16 s on 8 vCPUs (AMD EPYC)."]}